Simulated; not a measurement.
{"formula": "Nb2Mn3Pt4", "space_group": "C2/m", "property": "magnetic ground state among collinear orders", "method": {"name": "r²SCAN", "program": "dft", "known_error": "On metals of V to Ni other than oxides and halides in our tests, it told rightly whether a magnet has a net moment or is an antiferromagnet in 82 of 96, made strong magnets' net moments 14% too large on average, and gave moments to 13 of 22 that have no magnetic order. Its competing phases and elements may have used any of our builds. Put on one zero, their energies agreed within 0.13 meV per atom in nine of ten, but about one magnetic run in fifty ended in another state."}, "notes": ["The moments are spins alone, and a site's is that within a sphere whose radius is about 0.4 of its atom's shortest bond.", "A label such as Mn1 counts that element's sites, in the structure's order.", "The values with spin–orbit coupling rest on a further run, with no atom moved and the spins started along c. All the others leave it out.", "Plain r²SCAN's moments in the antiferromagnetic metals that we tested were about right where the measured ones are large, but 1 to 2 μB too high where those are about 2 μB or less. Plain r²SCAN also gives moments, small or large, to many metals that have no magnetic order.", "r²SCAN's large moments on Mn made several metals' volumes over 5% too large in our tests."], "caution": "Some of these results are doubtful; see the notes after them.", "values": {"magnetic_order": "antiferromagnetic", "kind_of_order_is_decided_in_this_method": true, "net_moment_μB_per_formula_unit": 0.0, "site_moments_μB": {"Nb": [0.67, -0.67], "Mn1": [3.64, -3.64], "Mn2": [3.77, -3.77], "Pt1": [0.04, -0.04]}, "with_spin_orbit": {"sizes_of_spin_moments_μB": {"Nb": 0.66, "Mn": {"from": 3.62, "to": 3.76}}}, "without_it_on_the_same_k_points": {"sizes_of_spin_moments_μB": {"Nb": 0.67, "Mn": {"from": 3.64, "to": 3.77}}}, "list_of_orders": [{"order": "the ground state's order (spins opposed in all of the Mn2–Mn2 pairs at 2.76 Å, none at 2.84 Å and none of the Mn1–Mn2 pairs at 3.98 Å)", "energy_meV_per_magnetic_atom": -72}, {"order": "spins opposed in all of the Mn2–Mn2 pairs at 2.76 Å, all at 2.84 Å and none of the Mn1–Mn2 pairs at 3.98 Å", "energy_meV_per_magnetic_atom": -50}, {"order": "spins opposed in none of the Mn2–Mn2 pairs at 2.76 Å, all at 2.84 Å and none of the Mn1–Mn2 pairs at 3.98 Å", "energy_meV_per_magnetic_atom": -28}, {"order": "parallel spins on Mn1 and Mn2 with Nb opposed", "energy_meV_per_magnetic_atom": 0}]}, "structure": {"cell": {"a": 8.836, "b": 3.898, "c": 8.44, "beta": 108.07}, "sites": [["Nb", "4i", 0.333, 0, 0.781], ["Mn", "2a", 0, 0, 0], ["Mn", "4i", 0.34, 0, 0.4434], ["Pt", "4i", 0.0112, 0, 0.3359], ["Pt", "4i", 0.3344, 0, 0.1113]], "relaxed_in": "r²SCAN", "starting_structure": "a calculated one from the Alexandria database"}, "ground_state": {"method": "r²SCAN", "program": "dft", "energy_above_hull_meV_per_atom": 94}, "notes_on_the_results": {"notes": ["By their coarse meshes of k-points, the list's energies can be several meV off.", "Spins are opposed in all of the Mn2–Mn2 pairs at 2.69 Å and in none at 2.86 Å.", "This is the lowest state found from 14 collinear starts. The list's distances and energies, per Mn, are from rougher runs with fewer k-points, on the structure relaxed from parallel spins. With the two compared states relaxed and with the full k-points, this state lies 80 meV per Mn below the state whose large Mn spins are parallel. The list leaves out further states, from +24 up."]}}